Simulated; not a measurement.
{"formula": "Hf2PdAl8", "space_group": "P4/mmm", "property": "relaxed structure and formation energy", "method": {"name": "r²SCAN", "program": "dft", "known_error": "On alloys and other crystals with few anions or none in our tests, it missed measured formation enthalpies by 0.05 eV per atom and volumes by 1.5% on average. Its competing phases and elements may have used any of our builds. Put on one zero, their energies agreed within 0.13 meV per atom in nine of ten, but about one magnetic run in fifty ended in another state."}, "notes": ["A learned potential took the relaxation's first steps, and DFT finished it. No distortion of lower symmetry was looked for, except any that an order of spins or orbitals brings, so the crystal may be unstable against one.", "The values with spin–orbit coupling rest on a further run, with no atom moved. All the others leave it out.", "The hull is built from a list of measured and predicted phases of these elements, in the same method. Most of those were relaxed by a learned potential and then loosely by DFT, which in a few left the potential's cell as it was.", "In our tests the cohesive energies of 22 transition metals missed by 0.4 eV per atom on average, and a compound carries its elements' errors in proportion.", "The states at the Fermi level are averaged over about 0.1 eV.", "A label such as Al1 counts that element's sites, in the structure's order.", "The formation energy is relative to hcp Hf, fcc Pd (ferromagnetic in r²SCAN, unlike the real metal; the moments lower that metal by about 10 meV per Pd atom) and fcc Al.", "Our list of phases has no other structure of this formula, so none was compared."], "values": {"formation_energy_eV_per_atom": -0.458, "energy_above_hull_meV_per_atom": 44, "cohesive_energy_eV_per_atom": 4.6, "band_gap_eV": 0.0, "states_at_fermi_level_per_eV_per_atom": 0.36, "unenhanced_sommerfeld_coefficient_mJ_per_K2_per_mol_of_atoms": 0.84, "density_g_per_cm3": 6.07, "volume_Å3_per_atom": 16.89, "magnetic_order": "none", "formation_energy_with_spin_orbit_eV_per_atom": -0.457, "band_gap_with_spin_orbit_eV": 0.0, "states_at_fermi_level_with_spin_orbit_per_eV_per_atom": 0.35, "dimensions_of_bonding": 3, "is_polar": false, "nearest_neighbours_Å": {"Pd–Al": 2.52, "Al–Al": 2.84, "Hf–Al": 2.86}, "neighbours": {"Hf": "12 Al (4 at 2.86, 4 at 2.89 and 4 at 2.93 Å) [cuboctahedron]", "Pd": "8 Al at 2.52 Å [cube]", "Al1": "4 Hf at 2.86 Å and 8 Al (4 at 2.91 and 4 at 2.93 Å) [cuboctahedron]", "Al2": "8 Al (4 at 2.84 and 4 at 2.91 Å) and 4 Hf at 2.93 Å [cuboctahedron]", "Al3": "2 Pd at 2.52 Å (111° apart), 7 Al (2 at 2.84, 1 at 2.86 and 4 at 2.93 Å) and 2 Hf at 2.89 Å"}, "shortest_distances_of_other_pairs_Å": {"Hf–Pd": 3.45, "Hf–Hf": 3.94}, "lowest_mixture_of_other_formulas": [{"formula": "HfAl3", "space_group": "I4/mmm", "share_of_atoms": 0.727, "formation_energy_eV_per_atom": -0.439, "structure_is_from": "the Materials Project"}, {"formula": "Pd8Al21", "space_group": "I4_1/a", "share_of_atoms": 0.146, "formation_energy_eV_per_atom": -0.556, "structure_is_from": "the Materials Project"}, {"formula": "Pd2Al3", "space_group": "P-3m1", "share_of_atoms": 0.126, "formation_energy_eV_per_atom": -0.804, "structure_is_from": "the Materials Project"}], "energy_above_that_mixture_meV_per_atom": 44}, "structure": {"cell": {"a": 4.139, "c": 10.842}, "sites": [["Hf", "2g", 0, 0, 0.3183], ["Pd", "1a", 0, 0, 0], ["Al", "2e", 0, 0.5, 0.5], ["Al", "2h", 0.5, 0.5, 0.311], ["Al", "4i", 0, 0.5, 0.132]], "relaxed_in": "r²SCAN", "before_relaxation": {"source": "a calculated one from the Alexandria database", "space_group": "P4/mmm", "cell": {"a": 4.183, "c": 10.832}, "sites": [["Hf", "2g", 0, 0, 0.3169], ["Pd", "1a", 0, 0, 0], ["Al", "2e", 0, 0.5, 0.5], ["Al", "2h", 0.5, 0.5, 0.3121], ["Al", "4i", 0, 0.5, 0.133]]}}, "notes_on_the_results": {"notes": ["No lower state came from starting with parallel or opposed spins."]}, "run_times": {"relaxation_and_ground_state": ["The learned potential PET-MAD, first guess at the structure, which DFT may not use (11 atoms): 14 s on 4 vCPUs (AMD EPYC).", "r²SCAN single point, 8 runs (11 atoms): from 8 s (200 k-points, light settings) to 18 s (196 k-points, spin-polarised, light settings) on 4 vCPUs (AMD EPYC), summing to 90 s.", "r²SCAN single point, 4 runs (22 atoms, spin-polarised, light settings): from 8 s (100 k-points) to 14 s (108 k-points) on 16 vCPUs (AMD EPYC), summing to 41 s.", "r²SCAN relaxation (11 atoms, 196 k-points, 5 steps): 7 s on 16 vCPUs (AMD EPYC).", "r²SCAN single point with band energies (11 atoms, 256 k-points, bands at 126 k-points): 6 s on 16 vCPUs (AMD EPYC).", "r²SCAN single point with density of states (11 atoms, 147 k-points, 1,176-point k-mesh for the density of states): 7 s on 16 vCPUs (AMD EPYC).", "r²SCAN+SOC single point with density of states (11 atoms, 147 k-points, 1,176-point k-mesh for the density of states): 18 s on 16 vCPUs (AMD EPYC).", "Together these used 28 vCPU-minutes."]}}